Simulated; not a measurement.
{"film": "Rh", "face": "Rh(211)", "precursor": "Rh(C2H4)2(acac)", "co_reactants": ["H2"], "abbreviations": {"Hacac": "acetylacetone (enol), C5H8O2", "acac": "acetylacetonate, C5H7O2"}, "about": "A calculated cycle of thermal atomic layer deposition (ALD), in growth on one face of the film itself, so it says nothing of nucleation on another material. Its values are calculated, and use a measurement only where they say so. The precursor and the process may never have been tried, and volatility wasn't calculated. * marks an adsorbed species, (g) a gas and (s) a solid. Formulas show which atoms are joined, and no multiple bonds.", "caveat": "In rev-vdW-DF2's tests of this slab with Cl, CO and an adatom, a finer k-mesh than the energies' moved an energy of adsorption by up to 0.02 eV (1.3%), a wider cell (where the site was the same) by 0.006 eV (0.4%), and more held layers by 0.03 eV (1.7%), where the percentages are of those energies' mean size. The clean slab has no moment in rev-vdW-DF2, but r²SCAN+rVV10 has a magnetic state that is 2 meV an atom lower, which isn't used.", "series": ["Thermal ALD on Rh(211) with H2, in which the metal's precursor changes", "Thermal ALD on Rh(211) from Rh(C2H4)2(acac), in which the co-reactant changes", "Thermal ALD from Rh(C2H4)2(acac) and H2, in which the film or its face changes"], "conditions": "Rh(C2H4)2(acac) at 10 Pa for 2 s, then H2 at 100 Pa for 10 s, each followed by 5 s in vacuum.", "method": {"slab": "The slab was cut from the crystal at rev-vdW-DF2's lattice (a = 3.811 Å), and is 8.4 Å thick, with its lowest 50% of atoms held. It has (111) terraces three atoms wide, between (100) steps.", "dft": "Plane-wave PAW DFT in our DFT code. Each adsorbed fragment and each step was calculated alone on a slab about 11 to 14 Å wide. Learned potentials proposed poses and paths, and rev-vdW-DF2 gave the structures and the adsorbates' harmonic vibrations. r²SCAN+rVV10, optB88-vdW and RPBE are single points on those. optB88-vdW is close kin to rev-vdW-DF2, so their agreement shows little. RPBE has no dispersion, and can leave a molecule unbound on those structures, which acts as a false barrier to its landing, so its kinetics means little for bulky precursors.", "network": "The steps were listed by rule: the loss of each ligand, the scissions of small fragments, chosen transfers of H and of ligands, and the ways to volatile products. A step outside that list may be faster. A metal complex or silane that any of our cycles doses is taken only in the pose in which it lands, even where a step makes it on the face. Some have a form that is lower by 0.2 to about 2 eV, so such a step can be far too slow. A larger ligand breaks down only by the one or two routes that a rough search with the learned potential PET-MAD found easiest, and takes H in one order. That choice matters: for one Ru precursor, adding other cycles' carbon fragments cut the growth 7 to 600 times, and the precursor's own deposition thousands of times.", "rates": "Harmonic transition-state theory, on the adsorbates' own modes less a saddle's lowest, with those under 50 cm⁻¹ raised to that, and ideal gases with their full entropy. There's no tunnelling, and equivalent paths count once. Diffusion and a molecule's landing in its adsorbed state are assumed to have no barrier. An atom joins or leaves a solid, with no barrier, as a bare adatom. On a flat face a lone one usually lies well above the solid, so the last ligand may leave more easily at a real step or island. A metal atom can also do so with one of the face's O, as at a kink, and in a further run with one halogen. Either can give etching, which may or may not be real. Where DFT's layers of a compound film's own elements, or of Al or Zn, gather into islands, atoms also pass straight between those and the solids, which can speed etching as well as growth, though a step's values are a lone adatom's. Other atoms first have to leave theirs.", "simulation": "Our own mean-field rate equations, with 15 sites a nm² and nothing fitted to measurements, ran from the clean face for up to 100 cycles. Residues can go on building up for thousands, so even a growth that isn't marked as still changing may later fall, or stop. By-products never return, one with a metal, Si or B but no C or H leaves no faster than its vapour pressure in that functional allows (where it isn't also a reactant, and the calculated solids and 100 Pa of O2 can make it up; RPBE's is often many powers of ten above the others', and can give false etching), and the face keeps its structure. In a cycle, residues stay on top and block the face, and a solid that their chemical potentials favour is only noted. The precursor was also run by itself, on the steps that all its cycles on this face share, and once more with its metal's carbides, nitrides, oxides and phosphides free to grow and one atomic layer of the film within reach. Any carbon of its own can also become graphite, with no barrier, in a third such run, and in no other. In those three its own O, and its N except on a nitride, are crowded as its other fragments are. No other solid has a surface of its own, so the model can miss the growth of an oxide that ends a real window. The cycles ended sooner only where they repeated exactly, or were very slow to integrate. Any others are marked as still changing if their deposit varied by over 5% plus 0.005 atoms a nm² in the last 30, unless they swing. A swing's mean can depend on the time steps. Bare foreign adatoms that are under 1e-20 a site name no solid, unless the face also holds islands of them, or bare carbon chains.", "crowding": "A fragment's binding weakens as in DFT's layers of it, or of one with the same two or more atoms other than H, and steeply beyond the densest, which a small cell can make too sharp for a large ligand. Any other, and NH3, is raised by the layer's spreading pressure times its van der Waals footprint, and if it's volatile by at most its binding. Any attraction in DFT's layers is left out, unless single atoms gather into islands. A gas with a calculated vapour pressure counts as volatile above 1e-4 Pa, a sharp switch that can itself start or stop the growth. Only this cycle's own layers lend their curves, so another cycle on this face may crowd the same fragment differently. A molecule that may lie on top of the layer takes almost no room, so one that evaporates slowly can pile up past a layer. A metal complex's saddle is raised as its reactants are, and any other by the mean of its two sides. There are no hydrogen bonds between unlike species, so NH3 and H2O are hindered too much. In 5678 of our rev-vdW-DF2 calculations of a fragment or a saddle in a layer of another, made after this rule was chosen, the mean rise was 0.52 eV, and 0.80 eV by this rule, whose mean error was 0.50 eV (77% of the rises' mean size). 40% of those layers were of O, CO, Cl or F, and 75% on pure metals. A full layer can jam, since a step's products need their whole size in it, which can give a false lack of growth. Growth can be very sensitive to those sizes: making one residue 7% smaller cut one cycle's a hundredfold, and giving fragments that differ only in H their own sizes, in place of one, moved some onsets by over 200 K, in several functionals alike. The model also assumes that H crowds only H, that bare metal atoms crowd only each other, that a co-reactant's own O, N, halogen, Si, B, Al or Zn species crowd only each other (but for O beside a halide or oxide precursor), and that all the rest crowd each other. In DFT's layers those groups do crowd each other. The assumption stands in for a real layer's defects and for reactions on top of it, so the groups' amounts can add up to more than a real face holds. One further run has a single group. Where a layer was calculated in two cells, and its lone fragment binds more strongly in the wider one than in the narrower, that gain is left out, as is any smaller repulsion."}, "checks_against_measurements": ["This model missed our pass mark against published processes (70% of each outcome right, and temperatures within 50 K, better than guessing their median and 75% in order). So did an earlier version, whose cases guided its changes. It ran at its own doses, on flat faces, and is fitted to no case, but wasn't built blind to any. Growth counted, self-limited or not, at any temperature that the paper tried, unless one foreign solid stayed favoured. The figures are rev-vdW-DF2's. Its new cases are too few for a pass. Of 6 processes that grew the metal, it grew it in 3, but all of those are just old cases with one more dose. In 6 that grew an oxide or a nitride, it grew no metal, but nothing else either. For 7 precursors, its temperatures of decomposition were a mean 219 K from the published ones (42% of the absolute temperature; +162 K with its sign), or 120 K (23%; +40 K) if their carbon can become graphite, against 85 K for guessing their median. Many of the published ones are only upper bounds, and one is disputed. On the old cases, which are no test of the changes, it grew the metal in 19 of the 24 that did (RPBE in 4, and rev-vdW-DF2 in 2 if every adsorbate crowds every other), and wrongly in 3 of the 11 that didn't. It was off by 78 K (16%; +58 K) in 18 lowest reported temperatures of growth, against 47 K for guessing, and by 267 K (50%; +255 K) in 8 of decomposition, or 126 K (24%; +37 K) with graphite, against 86 K. Temperatures outside 50 to 650 °C count as those ends, and without graphite 9 of the 15 precursors didn't decompose below 650 °C. Most of the processes that grew the metal burn the ligands of Ru, Rh or Ir, and none confirms the model's growth from a chloride, or of a silicide or an aluminide.", "Against the tabulated enthalpies of 26 whole reactions of 12 precursors (halides, carbonyls and RuO₄), for each molecule of precursor, the mean absolute error was 1.57 eV (47% of the mean size) in rev-vdW-DF2, 1.59 (47%) in r²SCAN+rVV10, 1.94 (57%) in optB88-vdW and 1.76 (52%) in RPBE. Every one was too far uphill in every method, so the methods' spread doesn't show this error. VASP repeated three of them in all but RPBE, and was a further 0.05 to 0.36 eV uphill (2% to 13% of the error). In rev-vdW-DF2, 93 differences between them of over 0.3 eV (5.1 on average) were 15% off, and 95% had the right sign. So rev-vdW-DF2 missed our pass mark (0.5 eV and 15%). For 3 that burn two precursors' ligands, the mean absolute error was 5.53 eV (8.9% of the mean size) in rev-vdW-DF2, 4.46 (7.1%) in r²SCAN+rVV10, 5.67 (9.1%) in optB88-vdW and 4.88 (7.8%) in RPBE. So rev-vdW-DF2 missed our pass mark (the same).", "Against 15 barriers of small molecules on Ru, Rh, Ir and NiAl, derived from measurements (three are those of functionals that match molecular beams, one of them RPBE), the mean absolute error was 0.41 eV (46% of the mean size) in rev-vdW-DF2, 0.50 (55%) in r²SCAN+rVV10, 0.35 (39%) in optB88-vdW and 0.16 (18%) in RPBE. On average rev-vdW-DF2 put the 7 from the gas 0.56 eV (77%) too low, the 5 splittings on the surface 0.29 eV (31%) too low and the 3 recombinations 0.28 eV (22%) too high. In rev-vdW-DF2, 29 differences between them of over 0.2 eV (0.87 on average) were 58% off, and 86% had the right sign. So rev-vdW-DF2 missed our pass mark (0.2 eV and 25%, with differences under 50% off and 85% right in sign). RPBE met it. Trends between faces are barely tested. No measured case had a halogen, a precursor or a large ligand, or was on Mo or a silicide.", "Against 9 binding energies of H, O and small molecules on Ru, Rh and Ir, derived from measurements, the mean absolute error was 0.33 eV (29% of the mean size) in rev-vdW-DF2, 0.49 (43%) in r²SCAN+rVV10, 0.33 (29%) in optB88-vdW and 0.29 (25%) in RPBE. In rev-vdW-DF2, all of them were too strong. RPBE's error is mostly that of NH₃ and two alkanes, which it binds too weakly or not at all. In rev-vdW-DF2, 7 differences between them of over 0.2 eV (0.61 on average) were 25% off, and 100% had the right sign. So rev-vdW-DF2 missed our pass mark (0.2 eV and 25%, with differences under 50% off and 85% right in sign). Trends between faces are barely tested. No measured case had a halogen, a precursor or a large ligand, or was on Mo or a compound."], "this_network": {"fragments": 57, "steps": {"with a saddle": 82, "with no saddle on their lowest proposed path": 1, "with an estimated top": 1}, "layers": 12}, "how_steps_are_given": "Each functional's list is the reaction energy and the barrier (electronic, in eV), and log10 of the rate constant per second at 200, 300 and 400 °C. All are for the bare face, and count from reactants that lie apart, so crowding changes them. A rate is the constant times each reactant's coverage, and a landing's is for one site at its dose's pressure. The bonds and the prefactor are rev-vdW-DF2's, and the prefactor goes with the electronic barrier at 300 °C. The lists of fastest steps rank only scissions, chosen transfers and desorption, and not additions or most other reverse steps, which may be faster.", "cycle": {"simulation": "rev-vdW-DF2's at 275 °C", "outcome": "self-limited growth", "its last cycle's balance for each Rh atom, to two figures, without traces but with side reactions, which an endless supply of gas can make huge": "Rh(C2H4)2(acac)(g) + 4.3 H2(g) → Rh(s) + 1.1 C2H4(g) + 2 CO(g) + 4.8 CH4(g)", "route": "One closed route along that cycle's net flows, for one unit of Rh. Others run beside it, so its net reaction needn't be the balance.", "net": {"reaction": "Rh(C2H4)2(acac)(g) + 5/2 H2(g) → Rh(s) + 2 C2H4(g) + 2 CO(g) + 3 CH4(g)", "electronic energy, and free energy at 200, 300 and 400 °C with each gas at 1 bar, in eV": {"rev-vdW-DF2": [0.12, -2.62, -3.2, -3.75], "r²SCAN+rVV10": [0.23, -2.51, -3.09, -3.64], "optB88-vdW": [0.05, -2.69, -3.26, -3.82], "RPBE": [-0.98, -3.73, -4.3, -4.86]}, "agreement": "The functionals agree on the sign at 300 °C, where they differ by up to 1.21 eV, or 35% of its mean size.", "by_other_methods": {"about": "Enthalpy at 298 K, partly from measurement. The gases and the solid's free atoms are in each method, in Gaussians, with rev-vdW-DF2's vibrations. The atoms condense by their elements' measured enthalpies of sublimation (CRC Handbook, 2000), and a compound forms from its elements in rev-vdW-DF2. It has no spin–orbit coupling, whose lowering of a heavy atom would put deposition further downhill. No rate or simulation uses it. Against the tabulated enthalpies of 12 reductions of gaseous halides and oxides by H₂, the mean absolute error was 0.46 eV (20% of the mean size) in ωB97M-V, 0.55 (23%) in ωB97M(2) and 0.35 (15%) in CCSD(T). So ωB97M-V missed our pass mark (0.5 eV and 15%). On the 26 reactions by which the slabs' methods were checked, the mean absolute error was 0.72 eV (21% of the mean size) in ωB97M-V, 0.85 (25%) in ωB97M(2) and 0.32 (9.4%) in CCSD(T). On the 3 that burn ligands, the mean absolute error was 1.68 eV (2.7% of the mean size) in ωB97M-V, 1.68 (2.7%) in ωB97M(2) and 0.32 (2.1%) in CCSD(T) (on the 1 that gave a value). No scored case had Rh or Ir.", "enthalpy_at_25_°C_eV": {"CCSD(T)": -1.0, "ωB97M-V": -1.26, "ωB97M(2)": -0.8}}}, "doses": [{"dose": "Rh(C2H4)2(acac)", "sum": "Rh(C2H4)2(acac)(g) → Rh(s) + 2 C2H4(g) + 2 CO(g) + 7/2 H2(g) + 3 C*", "steps": [{"step": "Rh(C2H4)2(acac)(g) → Rh(C2H4)2(acac)*", "rev-vdW-DF2": [-2.76, 0.0, 3.7, 3.7, 3.6], "r²SCAN+rVV10": [-3.37, 0.0, 3.7, 3.7, 3.6], "optB88-vdW": [-2.76, 0.0, 3.7, 3.7, 3.6], "RPBE": [-0.04, 0.0, -2.3, -2.4, -2.4]}, {"step": "Rh(C2H4)2(acac)* → Rh(C2H4)(acac)* + C2H4*", "note": "Its top is the highest of several saddles.", "rev-vdW-DF2": [-1.49, 10.5, 11.1, 11.5], "r²SCAN+rVV10": [-1.57, 0.37, 10.2, 10.8, 11.3], "optB88-vdW": [-1.4, 0.3, 10.8, 11.4, 11.7], "RPBE": [-1.4, 0.38, 10.0, 10.7, 11.1], "bonds_at_the_saddle": "Rh–C 3.06 Å", "log10_prefactor": 14.0}, {"step": "Rh(C2H4)(acac)* → Rh(C2H4)* + acac*", "rev-vdW-DF2": [-0.33, 0.31, 10.0, 10.5, 10.9], "r²SCAN+rVV10": [-0.29, 0.33, 9.8, 10.4, 10.8], "optB88-vdW": [0.32, 9.9, 10.5, 10.9], "RPBE": [-0.77, 0.16, 11.5, 11.8, 12.1], "bonds_at_the_saddle": "Rh–O 2.97 Å", "log10_prefactor": 13.3}, {"step": "acac* → CH3C(O)CHC(CH2)O* + H*", "rev-vdW-DF2": [-0.22, 0.56, 7.7, 8.5, 9.0], "r²SCAN+rVV10": [-0.31, 0.52, 8.1, 8.8, 9.3], "optB88-vdW": [-0.15, 0.68, 6.4, 7.4, 8.2], "RPBE": [0.04, 0.82, 4.9, 6.2, 7.1], "bonds_at_the_saddle": "C–H 1.45 Å", "log10_prefactor": 13.4}, {"step": "CH3C(O)CHC(CH2)O* → CH2C(O)CHC(CH2)O* + H*", "rev-vdW-DF2": [-0.23, 0.53, 8.3, 9.0, 9.6], "r²SCAN+rVV10": [-0.37, 0.48, 8.8, 9.4, 9.9], "optB88-vdW": [-0.19, 0.59, 7.7, 8.5, 9.2], "RPBE": [0.18, 0.84, 5.0, 6.4, 7.3], "bonds_at_the_saddle": "C–H 1.42 Å", "log10_prefactor": 13.7}, {"step": "CH2C(O)CHC(CH2)O* → CH2C(O)CHC(CH)O* + H*", "rev-vdW-DF2": [-0.08, 0.58, 8.1, 9.0, 9.6], "r²SCAN+rVV10": [-0.18, 0.55, 8.4, 9.3, 9.8], "optB88-vdW": [0.03, 0.69, 6.9, 8.0, 8.8], "RPBE": [0.11, 0.78, 6.0, 7.3, 8.1], "bonds_at_the_saddle": "C–H 1.61 Å", "log10_prefactor": 14.1}, {"step": "CH2C(O)CHC(CH)O* → CH2C(O)CHC(C)O* + H*", "rev-vdW-DF2": [-0.25, 0.59, 8.3, 9.2, 9.8], "r²SCAN+rVV10": [-0.29, 0.62, 8.0, 9.0, 9.6], "optB88-vdW": [-0.18, 0.69, 7.2, 8.3, 9.1], "RPBE": [-0.32, 0.57, 8.6, 9.4, 10.0], "bonds_at_the_saddle": "C–H 1.46 Å", "log10_prefactor": 14.4}, {"step": "CH2C(O)CHC(C)O* → CHC(O)CHC(C)O* + H*", "rev-vdW-DF2": [0.17, 0.86, 5.3, 6.6, 7.6], "r²SCAN+rVV10": [0.09, 0.85, 5.4, 6.7, 7.7], "optB88-vdW": [0.29, 0.99, 4.0, 5.6, 6.7], "RPBE": [0.39, 1.09, 2.9, 4.7, 6.0], "bonds_at_the_saddle": "C–H 1.61 Å", "log10_prefactor": 14.2}, {"step": "CHC(O)CHC(C)O* → CC(O)CHC(C)O* + H*", "rev-vdW-DF2": [-0.59, 0.54, 9.0, 9.8, 10.4], "r²SCAN+rVV10": [-0.66, 0.52, 9.1, 9.9, 10.4], "optB88-vdW": [-0.49, 0.62, 8.1, 9.0, 9.7], "RPBE": [-0.63, 0.51, 9.3, 10.0, 10.6], "bonds_at_the_saddle": "C–H 1.53 Å", "log10_prefactor": 14.5}, {"step": "CC(O)CHC(C)O* → CHC(C)O* + CCO*", "rev-vdW-DF2": [0.15, 1.38, 0.2, 2.7, 4.5], "r²SCAN+rVV10": [0.2, 1.6, -2.2, 0.8, 2.8], "optB88-vdW": [0.11, 1.29, 1.1, 3.5, 5.1], "RPBE": [-0.28, 1.0, 4.3, 6.1, 7.3], "bonds_at_the_saddle": "C–C 1.95 Å", "log10_prefactor": 14.8}, {"step": "CHC(C)O* → CCO* + CH*", "rev-vdW-DF2": [-0.44, 0.91, 4.3, 5.9, 7.1], "r²SCAN+rVV10": [-0.55, 0.96, 3.8, 5.5, 6.7], "optB88-vdW": [-0.31, 1.03, 3.0, 4.9, 6.2], "RPBE": [-0.28, 1.11, 2.2, 4.2, 5.6], "bonds_at_the_saddle": "C–C 1.88 Å", "log10_prefactor": 13.9}, {"step": "Rh(C2H4)* → Rh* + C2H4*", "rev-vdW-DF2": [-0.04, 0.5, 7.5, 8.4, 9.0], "r²SCAN+rVV10": [-0.1, 0.49, 7.6, 8.5, 9.0], "optB88-vdW": [-0.01, 0.52, 7.3, 8.2, 8.8], "RPBE": [0.11, 0.75, 4.9, 6.2, 7.1], "bonds_at_the_saddle": "Rh–C 3.67 Å", "log10_prefactor": 12.8}, {"step": "C2H4* → C2H4(g)", "times": "2", "rev-vdW-DF2": [1.63, 1.63, -0.6, 2.3, 4.4], "r²SCAN+rVV10": [1.88, 1.88, -3.2, 0.2, 2.5], "optB88-vdW": [1.56, 1.56, 0.1, 2.9, 4.8], "RPBE": [0.93, 0.93, 6.9, 8.5, 9.6], "log10_prefactor": 16.6}, {"step": "CCO* → CO* + C*", "times": "2", "rev-vdW-DF2": [-0.96, 0.45, 8.7, 9.5, 10.1], "r²SCAN+rVV10": [-1.08, 0.47, 8.5, 9.4, 10.0], "optB88-vdW": [-0.93, 0.45, 8.7, 9.5, 10.1], "RPBE": [-1.0, 0.44, 8.8, 9.6, 10.2], "bonds_at_the_saddle": "C–C 1.90 Å", "log10_prefactor": 13.5}, {"step": "CO* → CO(g)", "times": "2", "rev-vdW-DF2": [2.17, 2.17, -6.7, -2.8, -0.1], "r²SCAN+rVV10": [2.37, 2.37, -8.8, -4.5, -1.6], "optB88-vdW": [2.11, 2.11, -6.1, -2.3, 0.3], "RPBE": [1.76, 1.76, -2.3, 0.9, 3.0], "log10_prefactor": 16.3}, {"step": "CH* → C* + H*", "rev-vdW-DF2": [-0.16, 0.72, 6.8, 7.9, 8.7], "r²SCAN+rVV10": [-0.24, 0.72, 6.8, 7.9, 8.7], "optB88-vdW": [-0.09, 0.81, 5.8, 7.1, 8.0], "RPBE": [-0.11, 0.77, 6.2, 7.5, 8.3], "bonds_at_the_saddle": "C–H 1.37 Å", "log10_prefactor": 14.2}, {"step": "2 H* → H2*, with no saddle by assumption", "times": "7/2", "note": "Many starts of H2* fell apart as they relaxed on the learned potential PET-MAD, so the simulation lets it split and rejoin with no saddle, beside any path that has one. DFT didn't test that.", "reaction_energy_eV": {"rev-vdW-DF2": 0.54, "r²SCAN+rVV10": 0.6, "optB88-vdW": 0.52, "RPBE": 0.48}}, {"step": "H2* → H2(g)", "times": "7/2", "rev-vdW-DF2": [0.59, 0.59, 8.3, 9.3, 10.0], "r²SCAN+rVV10": [0.75, 0.75, 6.5, 7.8, 8.7], "optB88-vdW": [0.52, 0.52, 9.0, 9.8, 10.4], "RPBE": [0.38, 0.38, 10.5, 11.1, 11.5], "log10_prefactor": 14.4}, {"step": "Rh* → Rh(s)", "reaction_energy_eV": {"rev-vdW-DF2": -0.4, "r²SCAN+rVV10": -0.39, "optB88-vdW": -0.38}}]}, {"dose": "H2", "sum": "6 H2(g) + 3 C* → 3 CH4(g)", "steps": [{"step": "H2(g) → H2*", "times": "6", "rev-vdW-DF2": [-0.59, 0.0, 5.8, 5.7, 5.7], "r²SCAN+rVV10": [-0.75, 0.0, 5.8, 5.7, 5.7], "optB88-vdW": [-0.52, 0.0, 5.8, 5.7, 5.7], "RPBE": [-0.38, 0.0, 5.8, 5.7, 5.7]}, {"step": "H2* → 2 H*, with no saddle by assumption", "times": "6", "note": "Many starts of H2* fell apart as they relaxed on the learned potential PET-MAD, so the simulation lets it split and rejoin with no saddle, beside any path that has one. DFT didn't test that.", "reaction_energy_eV": {"rev-vdW-DF2": -0.54, "r²SCAN+rVV10": -0.6, "optB88-vdW": -0.52, "RPBE": -0.48}}, {"step": "C* + H* → CH*", "times": "3", "rev-vdW-DF2": [0.16, 0.88, 4.0, 5.6, 6.7], "r²SCAN+rVV10": [0.24, 0.96, 3.1, 4.9, 6.1], "optB88-vdW": [0.09, 0.9, 3.7, 5.4, 6.5], "RPBE": [0.11, 0.88, 3.9, 5.5, 6.7], "bonds_at_the_saddle": "C–H 1.37 Å", "log10_prefactor": 13.3}, {"step": "CH* + H* → CH2*", "times": "3", "rev-vdW-DF2": [0.55, 0.77, 4.7, 6.1, 7.2], "r²SCAN+rVV10": [0.7, 0.88, 3.5, 5.2, 6.3], "optB88-vdW": [0.4, 0.73, 5.1, 6.5, 7.5], "RPBE": [0.29, 0.64, 6.1, 7.3, 8.2], "bonds_at_the_saddle": "C–H 1.49 Å", "log10_prefactor": 12.9}, {"step": "CH2* + H* → CH3*", "times": "3", "rev-vdW-DF2": [0.07, 0.48, 7.8, 8.7, 9.4], "r²SCAN+rVV10": [0.1, 0.51, 7.4, 8.4, 9.1], "optB88-vdW": [0.07, 0.49, 7.7, 8.6, 9.3], "RPBE": [0.03, 0.45, 8.0, 8.9, 9.6], "bonds_at_the_saddle": "C–H 1.68 Å", "log10_prefactor": 12.9}, {"step": "CH3* + H* → CH4*", "times": "3", "rev-vdW-DF2": [0.29, 0.75, 5.5, 6.9, 8.0], "r²SCAN+rVV10": [0.37, 0.85, 4.5, 6.1, 7.3], "optB88-vdW": [0.2, 0.73, 5.7, 7.2, 8.2], "RPBE": [0.08, 0.65, 6.6, 7.9, 8.8], "bonds_at_the_saddle": "C–H 1.56 Å", "log10_prefactor": 13.5}, {"step": "CH4* → CH4(g)", "times": "3", "rev-vdW-DF2": [0.24, 0.24, 11.2, 11.5, 11.7], "r²SCAN+rVV10": [0.36, 0.36, 9.9, 10.4, 10.8], "optB88-vdW": [0.25, 0.25, 11.1, 11.4, 11.6], "RPBE": [-0.14, 0.0, 13.0, 13.1, 13.1], "log10_prefactor": 13.6}]}]}, "competing_reactions": {"fastest_steps_of_each_reactant_and_ligand": {"Rh(C2H4)2(acac)*": [{"step": "Rh(C2H4)2(acac)* → Rh(C2H4)(acac)* + C2H4*", "values": "as above"}, {"step": "Rh(C2H4)2(acac)* → Rh(C2H4)2* + acac*", "rev-vdW-DF2": [-1.41, 0.44, 9.8, 10.7, 11.2], "r²SCAN+rVV10": [-1.46, 0.53, 8.9, 9.9, 10.6], "optB88-vdW": [-1.34, 0.37, 10.5, 11.3, 11.8], "RPBE": [-1.57, 0.17, 12.6, 13.0, 13.1], "bonds_at_the_saddle": "Rh–O 2.71 Å", "log10_prefactor": 14.5}, {"step": "Rh(C2H4)2(acac)* → Rh(CH3C(O)CHC(CH2)O)(C2H4)2* + H*", "rev-vdW-DF2": [-1.35, 9.8, 10.3, 10.6], "r²SCAN+rVV10": [-1.52, 0.31, 10.2, 10.6, 10.8], "optB88-vdW": [-1.19, 0.42, 9.0, 9.6, 10.0], "RPBE": [-0.92, 0.48, 8.4, 9.1, 9.6], "bonds_at_the_saddle": "C–H 1.45 Å", "log10_prefactor": 13.3}, {"step": "Rh(C2H4)2(acac)* → Rh(C2H4)2(acac)(g)", "rev-vdW-DF2": [2.76, 2.76, -10.0, -4.9, -1.3], "r²SCAN+rVV10": [3.37, 3.37, -16.5, -10.2, -5.9], "optB88-vdW": [2.76, 2.76, -10.0, -4.9, -1.3], "RPBE": [0.04, 0.04, 13.0, 13.1, 13.1], "log10_prefactor": 19.4}], "H2*": [{"step": "H2* → 2 H*", "rev-vdW-DF2": [-0.54, 0.01, 13.0, 13.1, 13.1], "r²SCAN+rVV10": [-0.6, 0.0, 13.0, 13.1, 13.1], "optB88-vdW": [-0.52, 0.03, 13.0, 13.1, 13.1], "RPBE": [-0.48, 0.02, 13.0, 13.1, 13.1], "bonds_at_the_saddle": "H–H 1.06 Å", "log10_prefactor": 13.2}, {"step": "H2* → H2(g)", "values": "as above"}], "C2H4*": [{"step": "C2H4* → CH2CH* + H*", "rev-vdW-DF2": [0.0, 0.44, 9.3, 9.9, 10.3], "r²SCAN+rVV10": [-0.04, 0.44, 9.2, 9.8, 10.3], "optB88-vdW": [0.01, 0.47, 8.9, 9.6, 10.1], "RPBE": [0.04, 0.48, 8.8, 9.5, 10.0], "bonds_at_the_saddle": "C–H 1.66 Å", "log10_prefactor": 13.7}, {"step": "C2H4* → 2 CH2*", "rev-vdW-DF2": [0.31, 1.12, 1.7, 3.7, 5.1], "r²SCAN+rVV10": [0.3, 1.17, 1.1, 3.2, 4.7], "optB88-vdW": [0.29, 1.12, 1.6, 3.6, 5.1], "RPBE": [0.28, 1.11, 1.8, 3.8, 5.2], "bonds_at_the_saddle": "C–C 1.97 Å", "log10_prefactor": 13.5}, {"step": "C2H4* → C2H4(g)", "values": "as above"}], "acac*": [{"step": "acac* → CH3C(O)CHC(CH2)O* + H*", "values": "as above"}]}, "the_precursor_alone": {"about": "One dose and purge of the precursor on the clean face at 400 °C, in rev-vdW-DF2's simulation.", "gases_given_off_less_taken_up_per_nm2": {"H2(g)": 12, "CO(g)": 4.5, "C2H4(g)": 2.4, "Rh(C2H4)2(acac)(g)": -2.2}, "left_on_each_nm2": {"C*": 3.6, "C2*": 3.6}, "one_of_its_routes": "Rh(C2H4)2(acac)(g) → Rh(s) + 2 C2H4(g) + 2 CO(g) + 7/2 H2(g) + 3 C*", "steps": [{"step": "Rh(C2H4)2(acac)(g) → Rh(C2H4)2(acac)*", "values": "as above"}, {"step": "Rh(C2H4)2(acac)* → Rh(C2H4)(acac)* + C2H4*", "values": "as above"}, {"step": "Rh(C2H4)(acac)* → Rh(C2H4)* + acac*", "values": "as above"}, {"step": "acac* → CH3C(O)CHC(CH2)O* + H*", "values": "as above"}, {"step": "CH3C(O)CHC(CH2)O* → CH2C(O)CHC(CH2)O* + H*", "values": "as above"}, {"step": "CH2C(O)CHC(CH2)O* → CH2C(O)CHC(CH)O* + H*", "values": "as above"}, {"step": "CH2C(O)CHC(CH)O* → CH2C(O)CHC(C)O* + H*", "values": "as above"}, {"step": "CH2C(O)CHC(C)O* → CHC(O)CHC(C)O* + H*", "values": "as above"}, {"step": "CHC(O)CHC(C)O* → CC(O)CHC(C)O* + H*", "values": "as above"}, {"step": "CC(O)CHC(C)O* → CHC(C)O* + CCO*", "values": "as above"}, {"step": "CHC(C)O* → CCO* + CH*", "values": "as above"}, {"step": "Rh(C2H4)* → Rh* + C2H4*", "values": "as above"}, {"step": "C2H4* → C2H4(g)", "times": "2", "values": "as above"}, {"step": "CCO* → CO* + C*", "times": "2", "values": "as above"}, {"step": "CO* → CO(g)", "times": "2", "values": "as above"}, {"step": "CH* → C* + H*", "values": "as above"}, {"step": "2 H* → H2*, with no saddle by assumption", "times": "7/2", "values": "as above"}, {"step": "H2* → H2(g)", "times": "7/2", "values": "as above"}, {"step": "Rh* → Rh(s)", "values": "as above"}]}, "by_thermodynamics": {"about": "Each reactant's most favourable overall reaction by itself or with the film, whatever its rate, among the calculated solids and this network's gases, by rev-vdW-DF2's free energy at 300 °C.", "Rh(C2H4)2(acac)": {"reaction": "Rh(C2H4)2(acac)(g) → Rh(s) + 17/4 C(s) + CO2(g) + 15/4 CH4(g)", "electronic energy, and free energy at 200, 300 and 400 °C with each gas at 1 bar, in eV": {"rev-vdW-DF2": [-3.92, -6.36, -6.82, -7.26], "r²SCAN+rVV10": [-3.89, -6.33, -6.79, -7.23], "optB88-vdW": [-3.87, -6.32, -6.78, -7.22], "RPBE": [-3.81, -6.25, -6.71, -7.15]}, "agreement": "The functionals agree on the sign at 300 °C, where they differ by up to 0.11 eV, or 2% of its mean size."}, "H2": "none"}, "decomposition_in_the_gas": {"method": "Single points in Gaussian bases in our DFT code, on PBE0-D3(BJ) structures, for the single steps that a search with the learned potential OrbMol-v2 found likeliest. Saddles have transition-state theory's rates, and bonds that break without one a ceiling, from rejoining at every collision. The rates are for 10 Pa of the vapour in 100 Pa of N2, and are forward ones alone, so less is lost where the products rejoin. Surfaces, chains and routes of several steps aren't counted, and can be far faster. Against 5 measured rates of silanes' and aluminium alkyls' eliminations at high pressure, the rates were off by a mean factor of 18.1 in ωB97M-V, 19.8 in PBE0-D3(BJ) and 86.0 in r²SCAN-D4. As free-energy barriers, in ωB97M-V, 8 differences between them of over 0.2 eV (0.68 on average) were 29% off, and 100% had the right sign. So ωB97M-V missed our pass mark (tenfold, with differences under 50% off and 85% right in sign). No transition metal's rate was checked, nor the slowing at low pressure. These rates aren't in the simulation.", "Rh(C2H4)2(acac)": {"fastest_at_400_°C": "Rh(C2H4)2(acac) → Rh(C2H4)(acac) + C2H4", "log10 of a ceiling on the calculated channels' forward rate per second at 200, 300 and 400 °C": {"ωB97M-V": [1.4, 4.4, 6.1], "PBE0-D3(BJ)": [0.0, 3.3, 5.5], "r²SCAN-D4": [-1.6, 2.0, 4.5], "ωB97M(2)": [-1.4, 2.2, 4.6], "CCSD(T)": [-1.0, 2.5, 4.9]}}, "H2": {"fastest_at_400_°C": "H2 → 2 H", "log10 of a ceiling on the calculated channels' forward rate per second at 200, 300 and 400 °C": {"ωB97M-V": [-39.8, -31.6, -25.8], "PBE0-D3(BJ)": [-38.0, -30.1, -24.5], "r²SCAN-D4": [-39.4, -31.3, -25.6], "ωB97M(2)": [-39.8, -31.6, -25.8], "CCSD(T)": [-40.2, -31.9, -26.1]}}}}, "simulated_growth": {"about": "Simulated every 25 °C. Growth is the metal's atoms a nm² in the last cycle, and counts from 0.15. It's unlimited, as in chemical vapour deposition, if it's over 30 or if a dose of the precursor by itself still deposits over a quarter as much after 200 to 1,900 s of it, on the shared steps, which lack any traps or routes that this cycle's add. That deposit may then still be changing, by tenfold or more. What one reactant deposits otherwise is named at about that share, and etching is a net loss of the metal. Such rates assume an endless supply of gas. Self-limited growth needn't be saturated, since the cycle may clear the residues that stop a reactant by itself. A window is where growth is self-limited, the metal's share of the deposit is within 9 at.% of the film's, the precursor doesn't go on depositing with its residues, and no foreign solid is named. One is named only if it's favoured at the end of every dose (in unlimited growth, of the precursor's), among the elements and the incomplete set of compounds, nearly all binary, that were calculated. The face also has to hold over one atom a nm² of each of its foreign elements, even if only in whole ligands, so a solid may be favoured within a window too. Of several, the one that gains most for each of its atoms is named, though another may be more stable. Where the cycles swing, and no solid passes that test in all of them, one that passes it in over half of them is named. All four functionals put every checked deposition from a halide, a carbonyl or RuO4 too far uphill, by about half of its enthalpy's mean size, so a lack of growth, or etching, may be false even where they agree.", "doubt": "In the model all sites are alike, and each fragment and top has the best place that was found, so on this face every site can act as the step's edge, and the terraces have no paths of their own. The precursor's carbon has no sink in the model's main runs, so any that stays shuts the face, and limits the growth by assumption. A lack of deposition by the precursor alone, or a window's upper end, is therefore no sign that it's stable. In the other limit, if its carbon can also become graphite with no barrier, which may be too easy, the precursor alone first goes on depositing at 150 °C in rev-vdW-DF2. Only bare C atoms and chains become graphite, so any other fragments can jam the face, and delay that by over 100 K. At 100 °C in optB88-vdW the cycles don't settle, but swing, and their mean is given. Such swings need the model's uniform layer, and may not be real. Near or below the simulated amounts of C*, DFT's layers rebuild the face or react, so their saturation is unsure, and a real face may go on reacting.", "rev-vdW-DF2": {"outcomes": {"50 to 100 °C": "no growth of Rh, with solid C favoured", "125 °C": "self-limited growth, with solid C favoured", "150 to 650 °C": "self-limited growth"}, "°C": [100, 150, 200, 250, 300, 350, 400], "Rh in a cycle": [0.072, 0.69, 1.2, 1.8, 1.9, 2.0, 2.1], "Rh from the precursor alone, with no sink for its carbon": [0, 0, 0, 0, 0, 0, 0], "Rh from the precursor alone, if its residues can form solids, and its carbon graphite, with no barrier": [0.02, 0.49, 5.5, 60, 500, 3200, 15000], "still_changing_in_the_last_cycle": "50 to 75 °C", "C left in broken ligands by its first dose": [13, 12, 10, 10, 10, 11, 11], "at_100_°C_where_the_cycles_give_no_growth": {"left_on_each_nm2": {"CO*": 6.3, "CHC(C)O*": 2.1, "H*": 1.8, "C*": 0.052}, "most_limiting_step": "CO* → CO(g), in the dose and purge of H2. Its barrier on the bare face is 2.17 eV. Made ten times faster both ways, it raises the growth a few cycles later from 0.072 to 0.14, the most of 21 tried that pile up no residue. Over the last 20 of 200 more cycles the mean growth is 0.14 with that haste, and 0.072 without."}}, "r²SCAN+rVV10": {"outcomes": {"50 °C": "no growth of Rh, with solid C favoured", "75 °C": "self-limited growth", "100 °C": "self-limited growth, with solid C favoured", "125 °C": "no growth of Rh, with solid C favoured", "150 °C": "self-limited growth, with solid C favoured", "175 to 650 °C": "self-limited growth"}, "°C": [100, 150, 200, 250, 300, 350, 400], "Rh in a cycle": [0.17, 0.18, 0.99, 1.0, 1.9, 1.9, 1.9], "Rh from the precursor alone, with no sink for its carbon": [0, 0, 0, 0, 0, 0, 0], "Rh from the precursor alone, if its residues can form solids, and its carbon graphite, with no barrier": [0.0057, 0.1, 1.7, 19, 160, 1000, 5000], "C left in broken ligands by its first dose": [14, 14, 11, 10, 11, 11, 11], "at_50_°C_where_the_cycles_give_no_growth": {"left_on_each_nm2": {"H*": 14, "CC(O)CHC(C)O*": 2.6, "CH3C*": 0.2, "CHC*": 0.051}, "most_limiting_step": "acac* + H* → Hacac*, in the dose and purge of H2. Its barrier on the bare face is 1.08 eV. Made ten times faster both ways, it raises the growth a few cycles later from 0.14 to 0.23, the most of 7 tried that pile up no residue. Over the last 20 of 200 more cycles the mean growth is 0.23 with that haste, and 0.14 without."}}, "optB88-vdW": {"outcomes": {"50 °C": "no growth of Rh, with solid C favoured", "75 °C": "no growth of Rh", "100 °C": "no growth of Rh, with solid C favoured", "125 to 150 °C": "self-limited growth, with solid C favoured", "175 to 650 °C": "self-limited growth"}, "°C": [100, 150, 200, 250, 300, 350, 400], "Rh in a cycle": [0.13, 1.2, 1.5, 1.8, 2.2, 2.3, 2.3], "Rh from the precursor alone, with no sink for its carbon": [0, 0, 0, 0, 0, 0, 0], "Rh from the precursor alone, if its residues can form solids, and its carbon graphite, with no barrier": [0.019, 1.2, 11, 140, 1200, 7000, 31000], "still_changing_in_the_last_cycle": "50 to 75 °C", "earlier_cycles_that_did_grow_where_the_last_doesn't,_if_ten_or_more": {"75 °C": 10}, "where_the_layer_swings_from_cycle_to_cycle_so_that_the_last_ones'_mean_is_given": "100 °C", "C left in broken ligands by its first dose": [13, 13, 11, 11, 11, 11, 11], "at_100_°C_where_the_cycles_give_no_growth": {"left_on_each_nm2": {"CHC(C)O*": 4.6, "CO*": 1.2, "H*": 0.31, "CHC*": 0.23}}}, "RPBE": {"outcomes": {"50 to 650 °C": "no growth of Rh"}, "°C": [100, 150, 200, 250, 300, 350, 400], "Rh in a cycle": [0.0068, 0.0099, 0.028, 0.039, 0.037, 0.031, 0.03], "Rh from the precursor alone, with no sink for its carbon": [0.0068, 0.0099, 0.013, 0.018, 0, 0, 0], "Rh from the precursor alone, if its residues can form solids, and its carbon graphite, with no barrier": [0.0068, 0.0099, 0.013, 0.018, 0.021, 0.025, 0.028], "C left in broken ligands by its first dose": [0.27, 0.32, 0.37, 0.35, 0.36, 0.35], "at_400_°C_where_the_cycles_give_no_growth": {"left_on_each_nm2": {"C*": 0.89, "Rh*": 0.079}, "most_limiting_step": "CH3* + H* → CH4*, in the dose and purge of H2. Its barrier on the bare face is 0.65 eV. Made ten times faster both ways, it raises the growth a few cycles later from 0.03 to 0.055, the most of 25 tried that pile up no residue. Over the last 20 of 200 more cycles the mean growth is 0.055 with that haste, and 0.03 without."}}, "rev-vdW-DF2, if every adsorbate crowds every other": {"50 to 100 °C": "no growth of Rh, with solid C favoured", "125 to 150 °C": "self-limited growth, with solid C favoured", "175 to 475 °C": "self-limited growth", "500 to 650 °C": "self-limited growth, with solid C favoured"}}, "one_simulated_cycle": {"about": "Cycle 5 of rev-vdW-DF2's simulation at 275 °C, on each nm². Only the largest amounts are given.", "doses": [{"dose": "Rh(C2H4)2(acac)", "gases_given_off_less_taken_up": {"H2(g)": 10, "CO(g)": 3.8, "Rh(C2H4)2(acac)(g)": -1.9, "C2H4(g)": 1.9}, "left_after_its_purge": {"C*": 6.2, "C2*": 2.1}}, {"dose": "H2", "gases_given_off_less_taken_up": {"H2(g)": -19, "CH4(g)": 9.1, "C2H4(g)": 0.16}, "left_after_its_purge": {"C*": 0.91}}]}, "simulated_window_up_to_400_°C": {"rev-vdW-DF2": "150 to 400 °C", "r²SCAN+rVV10": "75 and 175 to 400 °C", "optB88-vdW": "175 to 400 °C", "RPBE": "none", "agreement": "The functionals disagree on whether there is one.", "rev-vdW-DF2, if every adsorbate crowds every other": "175 to 400 °C", "what the precursor's own deposition leaves of each window if its carbon can also become graphite with no barrier": {"rev-vdW-DF2": "none", "r²SCAN+rVV10": "75 °C", "optB88-vdW": "none"}, "caveat": "Within rev-vdW-DF2's window, a long dose of the precursor by itself favours solid C. It might go on decomposing on that solid, which the model can't show, so a real window may end far lower.", "solids_within_a_cycle": "At 275 °C rev-vdW-DF2 favours solid C after Rh(C2H4)2(acac), by 0.89 eV an atom. The model keeps such atoms on top, for another dose to remove, so a real film may be less pure, or that solid.", "self-limited growth, without the window's other conditions": {"rev-vdW-DF2": "125 to 400 °C", "r²SCAN+rVV10": "75 to 100 and 150 to 400 °C", "optB88-vdW": "125 to 400 °C", "RPBE": "none"}}}